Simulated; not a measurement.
{"formula": "Ba5SrS6", "space_group": "C2/m", "property": "Bader charges", "method": {"name": "r²SCAN+rVV10, with Bader's analysis of the density", "program": "our DFT code", "known_error": "In our tests on over 100 crystals, our DFT code's and VASP's mean charges of an element differed by 0.01 e in the median, and by about 0.3 e at most, in perchlorates, where our DFT code's match a calculation with all the electrons."}, "notes": ["A Bader charge is not an oxidation state: in a salt it's usually smaller, and in an alloy it also counts how the atoms share the space.", "Our own script averages the atoms' charges, and gives any maximum of the density on a bond between two like atoms of a non-metal or metalloid to those atoms.", "The remaining notes are on the crystal's structure and ground state.", "The gap in r²SCAN+rVV10 is typically 20 to 30% too narrow, by our tests."], "values": {"mean_charges_e": {"Ba": 1.46, "Sr": 1.54, "S": -1.47}, "mean_basin_volumes_Å3": {"Ba": 27.5, "Sr": 20.0, "S": 37.2}}, "structure": {"cell": {"a": 7.757, "b": 13.432, "c": 7.753, "beta": 109.51}, "sites": [["Ba", "2a", 0, 0, 0], ["Ba", "4g", 0, 0.3328, 0], ["Ba", "4h", 0, 0.1666, 0.5], ["Sr", "2d", 0, 0.5, 0.5], ["S", "4i", 0.2572, 0, 0.7452], ["S", "8j", 0.2439, 0.3378, 0.7451]], "relaxed_in": "r²SCAN+rVV10", "starting_structure": "a calculated one from the Alexandria database"}, "ground_state": {"method": "r²SCAN+rVV10", "program": "our DFT code", "energy_above_hull_meV_per_atom": 10, "magnetic_order": "none"}, "run_times": {"this_property": ["Our DFT code, r²SCAN+rVV10 single point with Bader charges (12 atoms, 5×5×5 k-mesh): 15 s on 16 vCPUs (AMD EPYC)."]}}